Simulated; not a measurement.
{"series": "Reductive elimination of H–SiH3 from MH(SiH3), in the gas", "what_changes": "the central atom, M", "about": "These values are gathered from the members' own records, and the series may have further members that aren't given here. A pair of members is compared in the methods that have both. The methods disagree on it if two put it in opposite orders, each by more than any stated margin, and it's otherwise too close to tell if one is within that margin. Signs are counted likewise. A percentage is null where the mean size is within the margin. Agreement between methods doesn't show that they're right.", "quantities": [{"quantity": "the reaction's enthalpy at 298 K, in kJ/mol", "methods_and_checks": ["Single points, in Gaussian bases, on PBE0-D3(BJ) structures, with shared vibrational and spin–orbit terms. CCSD(T) is in a triple-zeta basis, with MP2's correction to quadruple zeta. A member may never have been made. The check that follows covers only the members that are marked as within it. On 16 measured enthalpies of reductive elimination (of H2, CH4, SiH4 or a halogen, mostly from groups 13 and 14), ωB97M-V is off by a mean of 11 kJ/mol (3.7%), and passes the marks that were set beforehand."], "members": [{"member": "ZnH(SiH3)", "note": "In ωB97M-V, the saddle is a mixture of spins (⟨S²⟩ is 0.65, against 0.00 for a pure singlet), and its energy isn't corrected for that.", "ωB97M-V": -2.0, "PBE0-D3(BJ)": 6.5, "r²SCAN-D4": 16.2, "ωB97M(2)": -3.2, "CCSD(T)": -2.0}, {"member": "SeH(SiH3)", "ωB97M-V": 241.7, "PBE0-D3(BJ)": 258.5, "r²SCAN-D4": 257.8, "ωB97M(2)": 250.1, "CCSD(T)": 244.2}, {"member": "TeH(SiH3)", "note": "Te has a degenerate ground state, whose spin–orbit lowering (about 27 kJ/mol to first order) is treated only roughly, and may be missed in part or wholly. Every method shares that error.", "ωB97M-V": 146.7, "PBE0-D3(BJ)": 166.3, "r²SCAN-D4": 158.5, "ωB97M(2)": 155.6, "CCSD(T)": 150.5}], "agreement": {"margin": 4.0, "all methods": {"on_each_member's_sign": {"agree": 2, "disagree": 0, "too_close_to_tell": 1}, "on_each_pair's_order": {"agree": 3, "disagree": 0}}, "PBE0-D3(BJ) against ωB97M-V": {"on_each_member's_sign": {"agree": 2, "disagree": 0, "too_close_to_tell": 1}, "on_each_pair's_order": {"agree": 3, "disagree": 0}, "mean_difference": 15.0, "mean_absolute_difference_as_percent_of_the_mean_size": 11.5, "mean_absolute_difference_in_changes_between_members_as_percent_of_their_mean_size": 4.6}, "r²SCAN-D4 against ωB97M-V": {"on_each_member's_sign": {"agree": 2, "disagree": 0, "too_close_to_tell": 1}, "on_each_pair's_order": {"agree": 3, "disagree": 0}, "mean_difference": 15.4, "mean_absolute_difference_as_percent_of_the_mean_size": 11.8, "mean_absolute_difference_in_changes_between_members_as_percent_of_their_mean_size": 2.6}, "ωB97M(2) against ωB97M-V": {"on_each_member's_sign": {"agree": 2, "disagree": 0, "too_close_to_tell": 1}, "on_each_pair's_order": {"agree": 3, "disagree": 0}, "mean_difference": 5.37, "mean_absolute_difference_as_percent_of_the_mean_size": 4.7, "mean_absolute_difference_in_changes_between_members_as_percent_of_their_mean_size": 4.1}, "CCSD(T) against ωB97M-V": {"on_each_member's_sign": {"agree": 2, "disagree": 0, "too_close_to_tell": 1}, "on_each_pair's_order": {"agree": 3, "disagree": 0}, "mean_difference": 2.1, "mean_absolute_difference_as_percent_of_the_mean_size": 1.6, "mean_absolute_difference_in_changes_between_members_as_percent_of_their_mean_size": 1.6}}}]}